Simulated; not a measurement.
{"formula": "ScInSnF6", "space_group": "P3m1", "property": "large polarons", "method": {"name": "r²SCAN+rVV10, by Fröhlich's model and Feynman's solution of it, from the band masses, the Born charges and the vibrations at Γ, with the response to a field in r²SCAN", "program": "dft", "known_error": "In our tests on six simple semiconductors and halides, the electrons' coupling lay within 20% of the value that follows from measurements in five (listed by Devreese, arXiv:cond-mat/0004497) and was half of it in CuCl (whose measured phonon we took from memory), and holes, edges of d or f bands and compounds of Pb, Bi or Po weren't tested."}, "notes": ["Spin–orbit coupling is left out. Where an edge is made of the levels of In or Sn, other than s levels, it can change that carrier's mass severalfold, and the other values change with the mass.", "Masses are in electron masses, at the polar phonons' energy from each band edge, and α is the Fröhlich coupling. The model leaves out short-range forces, which can trap a carrier whatever its α.", "The remaining notes are on the crystal's structure and ground state.", "The gap of a halide in r²SCAN+rVV10 is typically 25 to 35% too narrow, by our tests.", "With spin–orbit coupling a gap in r²SCAN+rVV10 is usually too narrow, so it needn't be nearer the real one than the gap without."], "caution": "Some of these results are doubtful; see the notes after them.", "values": {"electron_frohlich_coupling": 5.88, "electron_polaron_binding_meV": null, "electron_polaron_mass_m_e": null, "hole_frohlich_coupling": 13.0, "hole_polaron_binding_meV": null, "hole_polaron_mass_m_e": null, "mean_longitudinal_polar_phonon_meV": 32}, "structure": {"cell": {"a": 5.982, "c": 4.807}, "sites": [["Sc", "1a", 0, 0, 0], ["In", "1b", "1/3", "2/3", 0.4443], ["Sn", "1c", "2/3", "1/3", 0.9313], ["F", "3d", 0.1602, 0.8398, 0.7777], ["F", "3d", 0.8257, 0.1743, 0.2154]], "relaxed_in": "r²SCAN+rVV10", "starting_structure": "a calculated one from the Alexandria database"}, "ground_state": {"method": "r²SCAN+rVV10", "program": "dft", "energy_above_hull_meV_per_atom": 104, "magnetic_order": "none"}, "notes_on_the_results": {"notes": ["ε∞ is 3.11 and ε₀ is too large to be sure of, and 1/ε∞ − 1/ε₀, as a mean over directions, is 0.276. The longitudinal polar modes that screen most lie between 7 and 70 meV. One mean stands for them only roughly.", "Electrons, at K: the conductivity mass is 0.91, and α uses ⟨√m⟩² = 0.91. Summed over the polar modes, α is 5.88, and with a mean phonon of 32 meV the length √(ħ/2mω) is 11.4 Å. The polaron is bound by 209 meV, and its mass is 5.7. The polaron's binding and mass count as no value, since so strongly coupled a carrier may well trap itself and hop, which a large polaron's model doesn't describe.", "Holes, at H: the conductivity mass is 4.4, and α uses ⟨√m⟩² = 4.4. Summed over the polar modes, α is 12.97, and with a mean phonon of 32 meV the length √(ħ/2mω) is 5.2 Å. The polaron is bound by 663 meV, and its mass is 1800. The polaron's binding and mass count as no value, since so strongly coupled a carrier may well trap itself and hop, which a large polaron's model doesn't describe.", "The lowest vibration at Γ, at 29 cm⁻¹, is too near zero to tell whether the crystal would distort.", "The remaining notes are on the crystal's structure and ground state.", "The crystal's relaxation began in space group P3 with 9 atoms in the primitive cell, and ended within 0.03 Å of the higher symmetry of space group P3m1."]}, "run_times": {"this_property": ["r²SCAN+rVV10 finite-difference Γ-point phonons with their ground state (9 atoms, 80 k-points): 71 s on 16 vCPUs (Intel Xeon).", "r²SCAN DFPT permittivity and Born charges with their ground state (9 atoms, 80 k-points, further k-points of its own for the field's response): 15 s on 16 vCPUs (Intel Xeon).", "r²SCAN+rVV10 single point with band energies, 2 runs (9 atoms, 80 k-points): 10 s (bands at 134 k-points) and 12 s (bands at 133 k-points) on 16 vCPUs (Intel Xeon).", "r²SCAN+rVV10 single point with band energies (9 atoms, 80 k-points, bands at 1 k-point): 8 s on 4 vCPUs (Intel Xeon).", "Together these used 29 vCPU-minutes."]}}